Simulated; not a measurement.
{"formula": "RhCu5Al6", "space_group": "Cmmm", "property": "Bader charges", "method": {"name": "r²SCAN, with Bader's analysis of the density", "program": "our DFT code", "known_error": "In our tests on over 100 crystals, our DFT code's and VASP's mean charges of an element differed by 0.01 e in the median, and by about 0.3 e at most, in perchlorates, where our DFT code's match a calculation with all the electrons."}, "notes": ["Sites are numbered by element in the order of the structure's list, and are given only where an element's atoms differ by 0.05 e or more.", "A Bader charge is not an oxidation state: in a salt it's usually smaller, and in an alloy it also counts how the atoms share the space.", "Our own script averages the atoms' charges, and gives any maximum of the density on a bond between two like atoms of a non-metal or metalloid to those atoms.", "Electrons between the atoms, as in an electride, count as an atom's unless the density has a maximum there."], "values": {"mean_charges_e": {"Rh": -2.96, "Cu": -1.38, "Al": 1.64}, "charges_of_unlike_sites_e": {"Cu1": -1.2, "Cu2": -1.29, "Cu3": -1.56, "Al1": 1.7, "Al2": 1.61}, "mean_basin_volumes_Å3": {"Rh": 25.1, "Cu": 17.4, "Al": 7.2}}, "structure": {"cell": {"a": 4.184, "b": 12.553, "c": 5.917}, "sites": [["Rh", "2a", 0, 0, 0], ["Cu", "2d", 0, 0, 0.5], ["Cu", "4i", 0, 0.3361, 0], ["Cu", "4j", 0, 0.3298, 0.5], ["Al", "4l", 0, 0.5, 0.2547], ["Al", "8n", 0, 0.1671, 0.2478]], "relaxed_in": "r²SCAN", "starting_structure": "a calculated one from the Alexandria database"}, "ground_state": {"method": "r²SCAN", "program": "our DFT code", "energy_above_hull_meV_per_atom": 18, "magnetic_order": "none"}, "run_times": {"this_property": ["Our DFT code, r²SCAN single point with Bader charges (12 atoms, 560 k-points): 66 s on 4 vCPUs (AMD EPYC)."]}}